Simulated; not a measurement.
{"subject": "A step of wet etching: the Si–O bond of Si(OSiH₃)₃–OH, attacked in water by acetic acid, with 3 further water molecules", "context": "The cluster is a free molecule that stands for one site of SiO₂, with no lattice to hold it. The etchant is met in etchants and developers with acetic acid. Clusters and etchants are crossed systematically, so this needn't be a workable etch, and one step's rate isn't a film's etch rate.", "cluster_smiles": "[SiH3]O[Si:1](O[SiH3])(O[SiH3])[OH:2]", "etchant_smiles": "[OH:3]C(C)=O", "numbered_atoms": "1 is the centre, 2 leaves it, and 3 or an atom like it attacks. Protons on N, O, S and halogens are free to move, so the names are of the starting forms.", "total_charge": 0, "method": {"search": "A learned potential (OrbMol-v2), with a correction for the solvent that we fitted to DFT, searched at random for the complexes, intermediates and saddles, with protons passing directly or by way of the other molecules. It kept only paths on which the named etchant breaks the named bond, though a water may bind the centre too, and which leave the cluster's other bonds whole. So an attack by another of the molecules, on another bond or on a capping group may be faster. Most of that search ran on a quicker network that we taught to copy the potential, which then refined the lowest. All structures are closed shells, so no path by way of radicals, or of the solid's own electrons and holes, was searched.", "structures_and_vibrations": "B3LYP-D4 in PySCF, in a C-PCM continuum of water with SMD's radii (but at least 2 Å for metals), then converged the lowest candidates, followed each saddle downhill to both its ends by relaxations in short steps, and gave the vibrations, by differences of its forces. Its basis is def2-SVP on H to F, and def2-TZVP on heavier atoms without the main groups' f functions, with diffuse functions on N, chalcogens and halogens. Every structure, vibration and energy here is from DFT or beyond. ", "energies": "Final energies are single points by PySCF, in the def2-TZVPD basis with density fitting, in SMD's continuum of water at 25 °C, with SMD18's radii for Br and I and at least 2 Å for each metal. Elements past Kr have def2's scalar-relativistic core potentials, and there is no other relativity, no spin–orbit coupling and no counterpoise correction. The second continuum is C-PCM, with 1.2 times the van der Waals radii (1.32 Å for H, and at least 2.4 Å for metals) and no surface tensions. The values in a vacuum are on the same structures. There most ions with two or more negative charges don't bind their last electrons, which only the basis holds in. CCSD(T) is a composite estimate of its basis limit in a vacuum, with ωB97M-V's solvation energy added: Hartree–Fock in quadruple zeta, MP2's correlation extrapolated from triple and quadruple zeta (both by PySCF), and Psi4's DLPNO-CCSD(T) less its local MP2 in triple zeta, with its normal cut-offs, but for a tight one on pairs and looser ones on triples. The bases are jun-cc-pV(n+d)Z for H, B to F and Al to Cl, cc-pwCVnZ for the d block, and aug-cc-pwCVnZ less its highest diffuse shell for the heavier p block, with core potentials from Cu on. The d block's outer cores and the heavier p block's d shells are correlated, and other cores are frozen. On 14 small reactions of ours, the local approximation was 0.014 eV (0.6% of their mean size) from canonical CCSD(T) on average, and at most 0.04 eV (3%), and bound every complex a little too weakly.", "charges_and_bond_orders": "Charges, Wiberg's bond orders (both in intrinsic atomic orbitals) and frontier levels are ωB97M-V's in SMD. Atoms are numbered by their lines in that point's own structure, and angles are in degrees.", "free_energies": "A free energy adds to each method's energy the zero-point and thermal terms of a rigid rotor and harmonic oscillator, with Grimme's free-rotor entropy for soft modes, at 1 mol/L. Each state is the lowest arrangement that was found for it, with no symmetry number or entropy of conformers, so values are for one bond. Changes of conformer and of hydrogen bonds, the moves of protons away from an intermediate's centre or within the reactants' and products' complexes, and a metal's uptake of water are all taken to be fast.", "barriers_and_rates": "The barrier is the largest rise in free energy along the path, from the separate reactants, their complex, or any intermediate that is reached before that rise's top. B3LYP-D4, with estimated thermal terms, judges which minima off the path are so reached. But where such a minimum seemed deep enough to raise the barrier, and its way in lay within about 30 kJ/mol of that top, ωB97M-V at 25 °C settles it for all methods. Every method's barrier is along the path that is lowest by ωB97M-V, which needn't be its own lowest. Rates are Eyring's, with no tunnelling or recrossing. The continuum is that of pure water at 25 °C at every temperature, which is a rough stand-in for a hot or concentrated bath, and its own entropy is counted in the energy. Bringing molecules together costs a gas's entropy here, so a barrier from the separate reactants probably grows too fast with temperature, by roughly 15 kJ/mol in 100 K, and these rates give no reliable activation energy."}, "known_errors": "These calculations missed their check against measurements, in every method. On 31 measured rates of molecules in water, ωB97M-V's barriers are 13 kJ/mol (17%) off on average, which is over a hundredfold in rate. It orders 49 of 53 clearly different pairs of molecules' rates rightly, but its differences are about as far off as the measured ones are large. Against 19 etch rates of Si, Ge and their compounds, each taken as one site's barrier, it's 27 kJ/mol (30%) off, and orders only 16 of 21 clear pairs rightly, so it doesn't predict selectivities. Its 22 activation energies are 30 kJ/mol (51%) too low on average. No molecule tested an oxidation, fluoride's attack on Si, or any bond of Si or Ge but Si–O, and nothing tested HfO₂, ZrO₂, a low-k film or any III–V compound but AlN. For Si–O bonds, ωB97M-V's barriers are 13 kJ/mol (19%) too high on average for four methylsiloxanes with H₃O⁺ and OH⁻, but 30 (30%) too low against six etch rates of silica. In our own tests, three new searches in place of the one, with an earlier and less thorough way of following them up, moved 102 barriers by 4 kJ/mol (6%) on average, 13 of them by over 10, and by at most 26. Converging and vibrating the structures again in a triple-zeta basis on every atom moved 21 smaller cases' barriers by 1.2 kJ/mol (1.4%) on average, and by at most 4. The forces leave out the grid's response. Adding it, on a finer grid, moved 34 structures' free energies by 0.3 kJ/mol on average (0.4% of a typical barrier), and by at most 3.", "separate_reactants": {"about": "The zero of every level is the cluster alone at 1 mol/L, and the etchant together with its waters at 1 mol/L, each in the continuum.", "cluster": {"centre": "Si2", "centre's_charge": 1.96, "centre's_neighbours": [{"atoms": "Si2–O1", "group": "OH, which leaves", "length_ang": 1.63, "bond_order": 0.76, "charge": -0.91, "hydrogen_bonds_accepted": 0}, {"atoms": "Si2–O3", "group": "O(Si)", "length_ang": 1.622, "bond_order": 0.72, "charge": -1.02, "hydrogen_bonds_accepted": 0, "angle_from_the_leaving_atom": 111}, {"atoms": "Si2–O5", "group": "O(Si)", "length_ang": 1.616, "bond_order": 0.73, "charge": -1.02, "hydrogen_bonds_accepted": 0, "angle_from_the_leaving_atom": 106}, {"atoms": "Si2–O7", "group": "O(Si)", "length_ang": 1.622, "bond_order": 0.72, "charge": -1.02, "hydrogen_bonds_accepted": 0, "angle_from_the_leaving_atom": 111}], "highest_filled_eV": -11.045, "lowest_empty_eV": 0.694}, "etchant_with_its_waters": {"molecules": "C₂H₄O₂ + 3 H₂O", "highest_filled_eV": -10.681}}, "mechanism": "associative: the centre takes a new group, and the bond breaks afterwards", "lowest_path_found": [{"point": "the reactants' complex", "molecules": "Si₄H₁₀O₄ + C₂H₄O₂ + 3 H₂O", "free_energy_at_25_C_kJ_per_mol": {"ωB97M-V": 14.9, "PBE0-D3(BJ)": 13.2, "r²SCAN-D4": 11.6, "LC-ωPBE-D3(BJ)": 15.8, "ωB97M-V in C-PCM": 20.2}, "energy_without_thermal_terms_by_ωB97M-V_kJ_per_mol": -50.7, "centre": "Si3", "centre's_charge": 1.94, "centre's_neighbours": [{"atoms": "Si3–O8", "group": "OH, which leaves", "length_ang": 1.629, "bond_order": 0.76, "charge": -0.9, "hydrogen_bonds_accepted": 1}, {"atoms": "Si3–O2", "group": "O(Si)", "length_ang": 1.622, "bond_order": 0.72, "charge": -1.01, "hydrogen_bonds_accepted": 0, "angle_from_the_leaving_atom": 112}, {"atoms": "Si3–O4", "group": "O(Si)", "length_ang": 1.619, "bond_order": 0.73, "charge": -1.01, "hydrogen_bonds_accepted": 0, "angle_from_the_leaving_atom": 110}, {"atoms": "Si3–O6", "group": "O(Si)", "length_ang": 1.62, "bond_order": 0.73, "charge": -1.01, "hydrogen_bonds_accepted": 0, "angle_from_the_leaving_atom": 106}], "imaginary_modes_counted_as_real_per_cm": ["6i"]}, {"point": "saddle 1", "what": "Between the two ends of its descents, Si3–O12 forms and H26 moves from O9 to O8.", "unstable_mode_per_cm": "285i", "that_mode_mostly_changes": ["O9–H26", "O8–H26"], "free_energy_at_25_C_kJ_per_mol": {"ωB97M-V": 64.5, "PBE0-D3(BJ)": 60.8, "r²SCAN-D4": 53.3, "LC-ωPBE-D3(BJ)": 60.7, "ωB97M-V in C-PCM": 66.1}, "energy_without_thermal_terms_by_ωB97M-V_kJ_per_mol": 1.3, "centre": "Si3", "centre's_charge": 1.88, "centre's_neighbours": [{"atoms": "Si3–O8", "group": "OH₂, which leaves", "length_ang": 1.695, "bond_order": 0.62, "charge": -0.76, "hydrogen_bonds_accepted": 0}, {"atoms": "Si3–O2", "group": "O(Si)", "length_ang": 1.64, "bond_order": 0.71, "charge": -1.01, "hydrogen_bonds_accepted": 0, "angle_from_the_leaving_atom": 119}, {"atoms": "Si3–O4", "group": "O(Si)", "length_ang": 1.637, "bond_order": 0.72, "charge": -1.01, "hydrogen_bonds_accepted": 0, "angle_from_the_leaving_atom": 118}, {"atoms": "Si3–O6", "group": "O(Si)", "length_ang": 1.695, "bond_order": 0.61, "charge": -1.01, "hydrogen_bonds_accepted": 1, "angle_from_the_leaving_atom": 94}, {"atoms": "Si3–O12", "group": "O(C)", "length_ang": 2.038, "bond_order": 0.33, "charge": -0.61, "hydrogen_bonds_accepted": 0, "angle_from_the_leaving_atom": 84}], "other_changing_bonds": [{"atoms": "O8–H26", "length_ang": 1.107, "bond_order": 0.51}, {"atoms": "O9–H26", "length_ang": 1.325, "bond_order": 0.31}], "other_imaginary_modes_counted_as_real_per_cm": ["2i"]}, {"point": "intermediate 1", "what": "an adduct", "molecules": "Si₄C₂H₁₄O₆ + 3 H₂O", "free_energy_at_25_C_kJ_per_mol": {"ωB97M-V": 53.6, "PBE0-D3(BJ)": 62.2, "r²SCAN-D4": 54.5, "LC-ωPBE-D3(BJ)": 55.0, "ωB97M-V in C-PCM": 59.5}, "energy_without_thermal_terms_by_ωB97M-V_kJ_per_mol": -16.2, "centre": "Si3", "centre's_charge": 1.87, "centre's_neighbours": [{"atoms": "Si3–O8", "group": "OH₂, which leaves", "length_ang": 1.892, "bond_order": 0.4, "charge": -0.71, "hydrogen_bonds_accepted": 0}, {"atoms": "Si3–O2", "group": "O(Si)", "length_ang": 1.643, "bond_order": 0.7, "charge": -1.02, "hydrogen_bonds_accepted": 0, "angle_from_the_leaving_atom": 88}, {"atoms": "Si3–O4", "group": "O(Si)", "length_ang": 1.638, "bond_order": 0.7, "charge": -1.01, "hydrogen_bonds_accepted": 0, "angle_from_the_leaving_atom": 86}, {"atoms": "Si3–O6", "group": "O(Si)", "length_ang": 1.641, "bond_order": 0.7, "charge": -1.01, "hydrogen_bonds_accepted": 0, "angle_from_the_leaving_atom": 88}, {"atoms": "Si3–O12", "group": "O(C)", "length_ang": 1.817, "bond_order": 0.47, "charge": -0.65, "hydrogen_bonds_accepted": 0, "angle_from_the_leaving_atom": 178}]}, {"point": "saddle 2", "what": "Between the two ends of its descents, Si3–O8 breaks.", "unstable_mode_per_cm": "112i", "that_mode_mostly_changes": ["Si3–O8"], "free_energy_at_25_C_kJ_per_mol": {"ωB97M-V": 62.8, "PBE0-D3(BJ)": 72.3, "r²SCAN-D4": 66.5, "LC-ωPBE-D3(BJ)": 67.8, "ωB97M-V in C-PCM": 64.4}, "energy_without_thermal_terms_by_ωB97M-V_kJ_per_mol": -3.8, "centre": "Si3", "centre's_charge": 1.9, "centre's_neighbours": [{"atoms": "Si3–O8", "group": "OH₂, which leaves", "length_ang": 2.305, "bond_order": 0.2, "charge": -0.73, "hydrogen_bonds_accepted": 0}, {"atoms": "Si3–O2", "group": "O(Si)", "length_ang": 1.626, "bond_order": 0.72, "charge": -1.01, "hydrogen_bonds_accepted": 0, "angle_from_the_leaving_atom": 80}, {"atoms": "Si3–O4", "group": "O(Si)", "length_ang": 1.617, "bond_order": 0.75, "charge": -1.0, "hydrogen_bonds_accepted": 0, "angle_from_the_leaving_atom": 82}, {"atoms": "Si3–O6", "group": "O(Si)", "length_ang": 1.617, "bond_order": 0.74, "charge": -1.0, "hydrogen_bonds_accepted": 0, "angle_from_the_leaving_atom": 83}, {"atoms": "Si3–O12", "group": "O(C)", "length_ang": 1.737, "bond_order": 0.55, "charge": -0.66, "hydrogen_bonds_accepted": 0, "angle_from_the_leaving_atom": 175}]}, {"point": "the products' complex", "molecules": "Si₄C₂H₁₂O₅ + 4 H₂O", "free_energy_at_25_C_kJ_per_mol": {"ωB97M-V": 42.6, "PBE0-D3(BJ)": 47.2, "r²SCAN-D4": 44.7, "LC-ωPBE-D3(BJ)": 45.5, "ωB97M-V in C-PCM": 51.7}, "energy_without_thermal_terms_by_ωB97M-V_kJ_per_mol": -21.8, "centre": "Si3", "centre's_charge": 1.94, "centre's_neighbours": [{"atoms": "Si3–O8", "group": "OH₂, which leaves", "length_ang": 4.432, "bond_order": 0, "charge": -0.79, "hydrogen_bonds_accepted": 1}, {"atoms": "Si3–O2", "group": "O(Si)", "length_ang": 1.606, "bond_order": 0.76, "charge": -1.0, "hydrogen_bonds_accepted": 0}, {"atoms": "Si3–O4", "group": "O(Si)", "length_ang": 1.615, "bond_order": 0.75, "charge": -1.0, "hydrogen_bonds_accepted": 1}, {"atoms": "Si3–O6", "group": "O(Si)", "length_ang": 1.601, "bond_order": 0.77, "charge": -1.0, "hydrogen_bonds_accepted": 0}, {"atoms": "Si3–O12", "group": "O(C)", "length_ang": 1.683, "bond_order": 0.61, "charge": -0.69, "hydrogen_bonds_accepted": 1}]}], "barrier": {"at_25_C_kJ_per_mol": {"ωB97M-V": 64.5, "PBE0-D3(BJ)": 72.3, "r²SCAN-D4": 66.5, "LC-ωPBE-D3(BJ)": 67.8, "ωB97M-V in C-PCM": 66.1}, "range_over_the_methods_kJ_per_mol": 7.8, "that_range_as_percent_of_ωB97M-V's_barrier": 12, "by_ωB97M-V_it_runs": "from the separate reactants to saddle 1", "its_parts_by_ωB97M-V_kJ_per_mol": {"energy_in_a_vacuum": -17.2, "the_continuum": 18.5, "zero_point_energy": 1.5, "thermal_enthalpy": -4.2, "minus_T_times_entropy": 65.9}, "the_same_rise_by_the_structures'_B3LYP-D4_kJ_per_mol": 66.3}, "rates": [{"celsius": 25, "barrier_by_ωB97M-V_kJ_per_mol": 64.5, "log10_of_the_rate_per_second_with_1_mol_per_L_of_etchant": {"ωB97M-V": 1.5, "PBE0-D3(BJ)": 0.1, "r²SCAN-D4": 1.1, "LC-ωPBE-D3(BJ)": 0.9, "ωB97M-V in C-PCM": 1.2}, "log10_of_the_dilute_rate_constant_from_the_separate_reactants_by_ωB97M-V_L_per_mol_s": 1.5}, {"celsius": 80, "barrier_by_ωB97M-V_kJ_per_mol": 76.3, "log10_of_the_rate_per_second_with_1_mol_per_L_of_etchant": {"ωB97M-V": 1.6, "PBE0-D3(BJ)": 0.6, "r²SCAN-D4": 1.4, "LC-ωPBE-D3(BJ)": 1.2, "ωB97M-V in C-PCM": 1.3}}], "net_reaction": {"about": "That bond's reaction with the neutral reagent, between separate molecules in the continuum with no explicit water, each at 1 mol/L but for water, which is pure. Against eight measured equilibria, ωB97M-V's net reactions are 28 kJ/mol (109%) too favourable for the four in which HF replaces a borate's OH, and 6 (47%) off on average for the rest.", "smiles": "CC(=O)O + O[Si](O[SiH3])(O[SiH3])O[SiH3] >> CC(=O)O[Si](O[SiH3])(O[SiH3])O[SiH3] + O", "free_energy_at_25_C_kJ_per_mol": {"ωB97M-V": 20.9, "PBE0-D3(BJ)": 24.4, "r²SCAN-D4": 23.1, "LC-ωPBE-D3(BJ)": 22.1, "CCSD(T)": 20.6, "ωB97M-V in C-PCM": 21.8}, "energy_without_thermal_terms_by_ωB97M-V_kJ_per_mol": 1.9}, "other_saddles_or_held_points": {"about": "These are the structures' own B3LYP-D4 energies, with no thermal terms, above the reactants' complex. None is on the paths above.", "list": [{"between": ["the reactants' complex", "an adduct"], "is_a_saddle": true, "energy_kJ_per_mol": 53.4, "changing_bonds_ang": ["Si–O 2.31"]}, {"between": ["intermediate 1", "an adduct"], "is_a_saddle": true, "energy_kJ_per_mol": 81.9, "changing_bonds_ang": ["O–H 1.50", "O–H 1.28", "O–H 1.15", "O–H 1.04"]}]}, "starts_in_the_search": 9092, "series": ["Si–OH, with OH or OSiH₃ on the centre, in which what changes is the number of OSiH₃ groups on the centre", "Si(OSiH₃)₃–OH with each etchant"], "structures_ang": {"the separate cluster": ["O -2.136 1.673 -0.412", "Si -0.853 0.694 -0.181", "O -0.679 -0.334 -1.424", "Si -0.400 -1.881 -1.924", "O -1.164 -0.119 1.180", "Si -0.639 -0.753 2.608", "O 0.509 1.562 -0.025", "Si 2.131 1.660 -0.311", "H -2.162 2.243 -1.194", "H -0.120 -2.741 -0.749", "H 0.766 -1.879 -2.837", "H -1.598 -2.378 -2.639", "H -0.802 -2.225 2.562", "H 0.788 -0.408 2.813", "H -1.459 -0.191 3.706", "H 2.403 2.894 -1.083", "H 2.575 0.473 -1.080", "H 2.839 1.712 0.989"], "the reactants' complex": ["Si -0.522 -2.247 -1.123", "O -0.580 -0.914 -0.159", "Si -1.395 0.371 0.403", "O -0.830 0.727 1.878", "Si 0.063 0.291 3.193", "O -2.978 0.028 0.458", "Si -4.235 -0.742 1.192", "O -1.246 1.657 -0.585", "O 2.441 -0.586 -1.169", "C 2.615 -0.339 0.112", "C 3.082 -1.527 0.901", "O 2.402 0.760 0.626", "O -1.031 1.106 -3.332", "O 1.655 1.347 -2.717", "O 1.122 2.870 -0.456", "H -1.845 -2.920 -1.108", "H 0.508 -3.164 -0.590", "H -0.189 -1.858 -2.512", "H -0.855 0.141 4.347", "H 1.046 1.358 3.483", "H 0.755 -0.993 2.942", "H -4.193 -2.187 0.867", "H -5.492 -0.148 0.684", "H -4.145 -0.561 2.661", "H -0.399 2.182 -0.528", "H 2.107 0.213 -1.713", "H 3.439 -1.216 1.889", "H 2.230 -2.215 1.026", "H 3.868 -2.068 0.354", "H -1.259 1.273 -2.391", "H -1.346 0.207 -3.512", "H 1.552 2.114 -2.117", "H 0.735 1.175 -3.033", "H 1.259 3.692 0.039", "H 1.661 2.170 -0.008"], "saddle 1": ["Si -2.007 -0.728 2.749", "O -1.698 -0.363 1.169", "Si -0.430 -0.260 0.134", "O 0.178 -1.611 -0.560", "Si 1.205 -2.851 -0.198", "O -1.326 0.248 -1.213", "Si -2.832 0.898 -1.358", "O 0.537 1.132 0.158", "O 2.098 0.911 1.971", "C 1.658 -0.214 2.347", "C 2.262 -0.916 3.525", "O 0.691 -0.795 1.748", "O 0.923 2.138 -3.879", "O -0.118 -0.367 -3.615", "O 0.446 3.070 -1.418", "H -1.278 0.180 3.665", "H -3.464 -0.535 2.937", "H -1.662 -2.137 3.050", "H 1.297 -3.681 -1.423", "H 2.557 -2.350 0.145", "H 0.677 -3.680 0.910", "H -3.004 2.057 -0.447", "H -2.972 1.357 -2.761", "H -3.886 -0.106 -1.072", "H 0.456 1.929 -0.521", "H 1.322 1.196 0.936", "H 2.613 -1.910 3.207", "H 1.479 -1.073 4.284", "H 3.091 -0.341 3.953", "H 0.565 1.213 -3.858", "H 0.439 2.583 -4.592", "H 0.550 -1.054 -3.469", "H -0.544 -0.235 -2.736", "H 0.582 2.767 -2.361", "H -0.408 3.529 -1.406"], "intermediate 1": ["Si -2.073 -2.631 0.888", "O -0.693 -1.774 1.170", "Si -0.003 -0.397 0.598", "O -0.116 0.998 1.449", "Si -1.027 2.260 1.957", "O 0.963 -0.521 -0.723", "Si 1.113 -0.775 -2.332", "O 1.507 -0.785 1.670", "O -0.856 1.843 -1.392", "C -1.692 0.953 -1.194", "C -3.032 0.939 -1.875", "O -1.492 -0.051 -0.384", "O 1.715 2.666 -0.660", "O 2.643 -3.076 0.953", "O 3.146 1.206 1.163", "H -2.185 -3.011 -0.541", "H -3.275 -1.866 1.296", "H -1.982 -3.861 1.710", "H -2.392 2.207 1.378", "H -0.370 3.526 1.561", "H -1.130 2.204 3.436", "H 1.883 0.340 -2.930", "H -0.212 -0.869 -2.992", "H 1.847 -2.047 -2.544", "H 2.194 -0.054 1.559", "H 1.951 -1.647 1.418", "H -3.136 0.005 -2.448", "H -3.145 1.802 -2.542", "H -3.825 0.945 -1.112", "H 0.827 2.301 -0.878", "H 2.185 2.697 -1.507", "H 2.479 -3.238 0.010", "H 2.239 -3.834 1.406", "H 3.307 1.790 1.920", "H 2.638 1.756 0.512"], "saddle 2": ["Si 2.178 0.364 3.337", "O 1.273 -0.432 2.207", "Si 0.369 -0.079 0.903", "O -1.240 -0.144 1.043", "Si -2.529 -1.169 1.138", "O 1.005 -0.370 -0.555", "Si 1.797 0.208 -1.875", "O 0.161 -2.374 0.939", "O -0.543 2.377 -0.761", "C 0.123 2.599 0.248", "C 0.501 3.978 0.701", "O 0.584 1.641 1.028", "O -1.413 -1.834 -3.027", "O -2.197 0.604 -2.096", "O 0.221 -3.397 -1.534", "H 2.748 -0.669 4.232", "H 1.329 1.291 4.122", "H 3.273 1.119 2.685", "H -2.507 -1.920 2.414", "H -2.564 -2.104 -0.007", "H -3.737 -0.311 1.100", "H 2.458 1.495 -1.551", "H 0.843 0.400 -2.988", "H 2.820 -0.790 -2.264", "H 0.908 -2.738 1.436", "H -0.379 -2.824 -2.080", "H 0.122 4.139 1.722", "H 0.097 4.737 0.023", "H 1.599 4.054 0.746", "H -3.071 0.657 -1.681", "H -0.989 -1.621 -3.872", "H -1.675 -0.958 -2.647", "H -1.605 1.146 -1.532", "H -0.161 -4.286 -1.585", "H 0.204 -2.788 0.032"], "the products' complex": ["Si -4.066 0.159 0.597", "O -2.643 0.626 -0.106", "Si -1.042 0.547 -0.200", "O -0.316 1.536 0.849", "Si -0.314 2.021 2.441", "O -0.520 0.886 -1.675", "Si -0.666 0.724 -3.315", "O 2.747 0.647 -2.497", "O -1.325 -1.111 2.169", "C -0.738 -1.667 1.257", "C -0.164 -3.045 1.300", "O -0.544 -1.036 0.082", "O 2.114 -1.644 -1.116", "O 2.470 2.017 -0.121", "O 2.833 -0.371 1.233", "H -4.128 0.668 1.984", "H -4.156 -1.319 0.588", "H -5.161 0.741 -0.210", "H 0.575 1.131 3.218", "H -1.692 1.986 2.976", "H 0.212 3.403 2.459", "H -2.104 0.729 -3.670", "H 0.019 1.870 -3.948", "H -0.050 -0.553 -3.737", "H 3.667 0.574 -2.791", "H 2.535 -0.231 -2.091", "H 0.933 -2.969 1.231", "H -0.507 -3.617 0.425", "H -0.447 -3.549 2.230", "H 1.146 -1.662 -1.040", "H 2.399 -1.282 -0.241", "H 1.508 2.104 -0.008", "H 2.580 1.613 -1.017", "H 2.714 0.531 0.847", "H 2.131 -0.456 1.897"]}, "run_times": ["search by a learned potential (OrbMol-v2) plus a model of solvation (35 atoms): 1,239 s on 32 vCPUs (AMD EPYC).", "convergence of saddles, with the descents to their ends, by B3LYP-D4 in C-PCM water, in PySCF, 4 runs (35 atoms): 1,025 to 2,102 s each on 16 vCPUs (AMD EPYC).", "relaxation of the lowest candidates by B3LYP-D4 in C-PCM water, in PySCF, 3 runs (35 atoms): 609 to 943 s each on 16 vCPUs (AMD EPYC, Intel Xeon).", "vibrations by B3LYP-D4 in C-PCM water, in PySCF, 5 runs (35 atoms): 1,419 to 1,994 s each on 32 vCPUs (AMD EPYC, Intel Xeon).", "search by a learned potential (OrbMol-v2) plus a model of solvation, 3 runs (17 to 23 atoms): 213 to 685 s each on 16 vCPUs (AMD EPYC).", "relaxation of the lowest candidates by B3LYP-D4 in C-PCM water, in PySCF, 2 runs (18 to 23 atoms): 395 to 440 s each on 8 vCPUs (AMD EPYC).", "vibrations by B3LYP-D4 in C-PCM water, in PySCF, 3 runs (17 to 23 atoms): 131 to 538 s each on 16 vCPUs (AMD EPYC).", "relaxation of the lowest candidates by B3LYP-D4 in C-PCM water, in PySCF, 3 runs (3 to 17 atoms): 17 to 272 s each on 4 vCPUs (AMD EPYC).", "search by a learned potential (OrbMol-v2) plus a model of solvation, 2 runs (3 to 8 atoms): 10 to 22 s each on 4 vCPUs (AMD EPYC).", "vibrations by B3LYP-D4 in C-PCM water, in PySCF, 2 runs (3 to 8 atoms): 7 to 50 s each on 4 vCPUs (AMD EPYC).", "def2-TZVPD single points in PySCF, in four functionals in SMD water, and in ωB97M-V also in C-PCM and a vacuum, 5 runs (35 atoms): 1,233 to 1,647 s each on 8 vCPUs (AMD EPYC, Intel Xeon).", "def2-TZVPD single points in PySCF, in four functionals in SMD water, and in ωB97M-V also in C-PCM and a vacuum, 5 runs (3 to 23 atoms): 18 to 766 s each on 4 vCPUs (AMD EPYC)."]}